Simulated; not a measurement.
{"material": "amorphous Sn₇Se₉₃", "nominal_atomic_percent": {"Se": 93.0, "Sn": 7.0}, "how_its_cells_were_made": "A learned potential (a NEP) cooled 6 melts of about 100 atoms (starting temperature 1200 K) at 0.7 K/ps, under 0.3 GPa, and another, PET-MAD, annealed them. VASP, in r²SCAN+rVV10 without spin, then relaxed each glass's atoms and volume at 0 K. The melts were cooled under a load, which was chosen to bring six trial glasses near their measured densities. So fast a quench leaves more disorder than a real glass has, and the composition may really crystallise or unmix.", "cells": 6, "density": {"method": "The volume that VASP's r²SCAN+rVV10 gave after the learned potential's quench.", "known_error": "It was about 4% under the measured density in 32 chalcogenide glasses and films.", "g_per_cm3": 4.36}, "thermal_conductivity": {"method": "Calculated by the harmonic theory of Allen and Feldman, in r²SCAN+rVV10 without spin, by our plane-wave PAW DFT code. That relaxed each cell's atoms again at its volume, to 0.003 eV/Å, and found its force constants by perturbation theory, at 300 eV and Γ. They were interpolated to 4×4×4 wavevectors, with the long-ranged forces of the Born charges. Those forces are left out in cells 2 and 3, where the filled and empty levels at that k-point, which may be a defect's, lie within 0.5 eV, and the levels there are smeared by 0.05 eV. A mode's diffusivity sums its couplings to the others by the heat flux, and we gave that sum's delta function a Gaussian's standard deviation of 0.33 meV, which is four spacings of the lower half of the modes. The modes have Bose–Einstein statistics, and the structure is frozen at every temperature. Anharmonicity, the long free paths of sound waves, any electrons' heat and a film's interfaces are left out.", "known_error": "It usually reads low, and it failed its check on changes. For about 35 chalcogenide glasses and films at room temperature, it gave a median of about 0.75 of the measured value, and 0.6 to 1.15 for eight in ten. Most bulk selenides read about 0.7, as did Ge₂Sb₂Te₅, the best-measured film, while one laboratory's films and two Te-rich glasses mostly read high. It followed the changes among bulk Ge–Ga–Se glasses, but among like tellurides it did worse than assuming none. Other temperatures are unchecked, and many such glasses soften or crystallise below 600 K.", "numerical_tests": "In tests on about ten chalcogenide cells, another k-point moved the value at 300 K by up to 4%, and the recommended 500 eV by about 1% at most. Leaving out the Born charges' forces lowered it by 2 to 6%. VASP's force constants, with our own sum, gave 7% more in one cell. Twice the atoms moved GeSe₂'s by −1 ± 3%.", "at_300_k_w_per_m_k": 0.132, "its_standard_error_over_the_cells": 0.003, "by_cell_at_300_k_w_per_m_k": {"1": 0.137, "2": 0.136, "3": 0.137, "4": 0.133, "5": 0.122, "6": 0.125}, "thermal_diffusivity_at_300_k_mm2_per_s": 0.104, "by_temperature_w_per_m_k": {"100 K": 0.122, "150 K": 0.128, "200 K": 0.13, "250 K": 0.131, "300 K": 0.132, "400 K": 0.132, "500 K": 0.133, "600 K": 0.133}}, "minimum_thermal_conductivity": {"method": "Cahill and Pohl's formula, for comparison, with the speeds of sound from Voigt's averages of VASP's r²SCAN+rVV10 elastic constants. For those a learned potential proposed how the ions follow a strain.", "known_error": "It reads high. For about 35 chalcogenides, the value at 300 K was a median 1.3 times the measured one, and 1.1 to 2.1 for eight in ten. Such cells' Young's moduli average about 14% under the measured ones, so the speeds are probably a little low.", "longitudinal_and_transverse_speeds_km_per_s": [1.98, 1.04], "at_300_k_w_per_m_k": 0.23, "at_high_temperature_w_per_m_k": 0.23}, "thermodynamics": {"method": "Our harmonic sums over the same r²SCAN+rVV10 modes of our DFT code, at constant volume.", "known_error": "They weren't checked against measurements. They leave out anharmonicity, expansion, the glass transition and the configurational entropy.", "heat_capacity_j_per_g_k": {"100 K": 0.224, "150 K": 0.26, "200 K": 0.277, "250 K": 0.287, "300 K": 0.292, "400 K": 0.297, "500 K": 0.3, "600 K": 0.302}, "vibrational_entropy_at_300_k_j_per_k_and_mole_of_atoms": 45.0, "zero_point_energy_mev_per_atom": 23.8}, "vibrations": {"method": "Our sums over the same harmonic r²SCAN+rVV10 modes and Allen–Feldman diffusivities of our DFT code, with the cells pooled. A participation ratio is 1 where all atoms share a mode's energy equally.", "known_error": "They weren't checked against measurements. In four cells of various glasses, VASP's wavenumbers agreed within about 5 cm⁻¹ (root mean square). So small a cell describes the lowest band poorly, and overstates a localised mode's participation ratio.", "columns": ["per cent of the modes", "their mean diffusivity in mm²/s", "per cent of the conductivity at 300 K", "their mean participation ratio at Γ", "per cent of the infrared intensity at Γ, by the Born charges of cells 1, 4, 5 and 6"], "by_wavenumber_per_cm": {"0 to 20": [4.3, 0.36, 15.6, 0.45, 0.4], "20 to 40": [11.9, 0.239, 28.6, 0.49, 1.7], "40 to 60": [13.0, 0.169, 22.0, 0.48, 3.7], "60 to 80": [11.5, 0.123, 14.2, 0.44, 5.2], "80 to 100": [9.2, 0.089, 8.2, 0.38, 5.6], "100 to 120": [8.2, 0.058, 4.7, 0.28, 5.0], "120 to 140": [5.6, 0.023, 1.2, 0.15, 3.1], "140 to 160": [1.2, 0.005, 0.1, 0.06, 1.2], "160 to 180": [1.9, 0.004, 0.1, 0.06, 4.4], "180 to 200": [1.6, 0.007, 0.1, 0.06, 5.1], "200 to 220": [6.1, 0.021, 1.2, 0.14, 24.3], "220 to 240": [7.9, 0.025, 1.8, 0.18, 21.5], "240 to 260": [8.8, 0.018, 1.4, 0.15, 13.4], "260 to 280": [8.0, 0.011, 0.8, 0.11, 4.8], "280 to 300": [0.8, 0.002, 0.0, 0.03, 0.7], "300 to 320": [0.1, 0.0, 0.0, 0.02, 0.1]}}, "dielectric_response": {"method": "Perturbation theory in r²SCAN+rVV10 by our DFT code, on one shifted k-point, with the ions' part from the harmonic modes at Γ. One soft mode can dominate that part in a cell, so these are medians over cells 1, 4, 5 and 6.", "known_error": "These weren't checked against measurements, and defect levels in a quenched cell's gap can inflate them. In 99 chalcogenide cells the electronic constant was a median 6% above that of a method in VASP, and the static one 9%.", "electronic_dielectric_constant": 7.63, "static_dielectric_constant": 10.0, "mean_born_charges_e": {"Se": -0.22, "Sn": 2.89}}, "run_times": ["r²SCAN+rVV10 relaxation, perturbation theory with a field and Allen–Feldman sums in our DFT code, 4 runs (100 atoms): 1,196 to 1,296 s each on 16 vCPUs (AMD EPYC).", "r²SCAN+rVV10 relaxation, perturbation theory and Allen–Feldman sums in our DFT code, 2 runs (100 atoms): 1,003 to 1,123 s each on 16 vCPUs (AMD EPYC)."]}